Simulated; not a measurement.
{"formula": "Ba5Ho8Mn4O21", "space_group": "I4/m", "property": "refractive index and optical absorption", "method": {"name": "r²SCAN+U by independent particles, moved to HSE06's gap, without excitons, local fields, phonons or spin–orbit coupling", "program": "our DFT code", "known_error": "We have no test on magnets or with 4f electrons held in the core, and in our tests on 54 other crystals with direct gaps over 1.2 eV, it missed the refractive index measured below the gap by 3% on average."}, "notes": ["In a magnet one shift for all transitions is crude, and those within an ion's own shell, which colour many such crystals, are missing. The 4f electrons of Ho are held in the core, so every transition from or to them is missing, and the real crystal can absorb light below these onsets.", "The onsets share the error of HSE06's gap. In our tests on eight chalcogenides of divalent manganese, HSE06 missed the measured gap by 0.3 eV on average, and was about 1 eV too narrow in the one oxide.", "The remaining notes are on the crystal's structure and ground state.", "Ho is calculated as trivalent, with its 4f electrons held in the core, so their moment and levels are left out. Its PAW file is pslibrary's, regenerated with an added f projector that was set by agreement with VASP.", "In our tests on oxides of divalent Mn or Ni, the gap in r²SCAN with a U was mostly too narrow, by up to 1.8 eV.", "r²SCAN+U can choose the wrong magnetic order, or give one to a crystal that really has none."], "caution": "The crystal's structure or ground state is in some doubt; see the notes after the results.", "structure": {"cell": {"a": 13.805, "c": 5.724}, "sites": [["Ba", "2a", 0, 0, 0], ["Ba", "8h", 0.1396, 0.4649, 0], ["Ho", "8h", 0.1699, 0.7521, 0], ["Ho", "8h", 0.3583, 0.5887, 0], ["Mn", "8h", 0.04, 0.2485, 0], ["O", "2b", 0, 0, 0.5], ["O", "8h", 0.0395, 0.6278, 0], ["O", "16i", 0.0489, 0.8227, 0.252], ["O", "16i", 0.1493, 0.2568, 0.2513]], "relaxed_in": "r²SCAN+U (U = 1.7 eV on Mn)", "starting_structure": "a measured one from the Crystallography Open Database"}, "values": {"refractive_index_at_long_wavelengths": 2.0, "electronic_permittivity": 3.99, "refractive_index_at_589_nm": 2.04, "refractive_index_at_589_nm_by_polarisation": {"across c": 2.05, "along c": 2.02}, "birefringence_at_long_wavelengths": 0.024, "birefringence_at_589_nm": 0.028, "abbe_number": 35, "onset_of_direct_absorption_at_1_per_μm_eV": 4.16, "onset_above_band_gap_eV": 0.82, "onset_of_direct_absorption_at_10_per_μm_eV": 5.55, "direct_absorption_at_589_nm_per_μm": 0, "efficiency_of_an_ideal_solar_cell_0.5_μm_thick_by_direct_absorption_percent": 0.4}, "ground_state": {"method": "r²SCAN+U", "program": "our DFT code", "energy_above_hull_meV_per_atom": 0, "magnetic_order_without_4f_moments": "antiferromagnetic"}, "notes_on_the_results": {"notes": ["Every transition is moved up by 0.93 eV, which makes the least direct gap 3.34 eV, as in HSE06. That is also its band gap.", "The transition across r²SCAN+U's least direct gap is forbidden or nearly so: its Kane energy 2|p|²/m is under 0.01 eV. No transition at that point up to 3.0 eV higher has a mean Kane energy of 1 eV.", "Direct absorption that is under 1 per μm, but can still matter in a thick piece, begins at the least direct gap of 3.34 eV.", "Some polarisation reaches 1 per μm at 3.43 eV, and each has done so by 4.17 eV. But they don't all reach it at once until 4.49 eV. By axis, it is first reached at 4.15 eV across c and 3.43 eV along c.", "Up to 10 eV, the mean ε₂, smoothed by 0.1 eV, has a peak of 0.37 at 4.4 eV.", "The remaining notes are on the crystal's structure and ground state.", "In rougher runs, whose k-points may differ, another magnetic order lies only 2.2 meV per Mn above the one that is given, and has a gap in r²SCAN+U that is about 0.3 eV narrower."]}, "run_times": {"this_property": ["Our DFT code, HSE06 single point with band energies (76 atoms, 6 k-points, bands at 3 k-points, spin-polarised): 47 min on 32 vCPUs (Intel Xeon).", "Our DFT code, r²SCAN+U single point with independent-particle optics (76 atoms, 48 k-points, 24-point k-mesh for the optics, 724 bands, k·p interpolation between the k-points, spin-polarised): 11 min on 16 vCPUs (AMD EPYC).", "Our DFT code, r²SCAN+U single point with independent-particle optics (76 atoms, 48 k-points, 1 k-point for the optics, 278 empty bands, spin-polarised): 4.4 min on 32 vCPUs (Intel Xeon).", "Together these used 31 vCPU-hours."]}}